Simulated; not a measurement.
{"formula": "Ba2ScNpS6", "space_group": "P2_1/c", "property": "orbital make-up of the electronic states", "method": {"name": "r²SCAN+rVV10, with Löwdin's projections of the states", "program": "our DFT code", "known_error": "In our tests on 61 crystals, our DFT code and VASP agreed within 0.05 eV on a centre and 1 point on a share nine times in ten, but another choice of orbitals often changes a share by 10 to 60% of itself, and typically moves a centre by 0.1 eV, or by 0.3 for an early metal's d and 0.7 for a metal's p."}, "notes": ["Our DFT code projects the states on free atoms' orbitals, made orthogonal by Löwdin's method, and our own script averages over energy, so counts and shares are approximate.", "A shell's centre is the mean energy of the middle 80% of its filled states, over all its element's atoms, and its marks are the means around their 10% and 90% points. Its count includes its share of the bonds, so a formally empty shell has one too.", "Energies are from the valence-band top, and states are counted down to −12 eV, or −17 for Ba 5p, Sc 3d, Np 6d and S 3p. A shell may have gaps between its marks, so its centre is a mean and needn't be a level. Weight in a distant band can pull a mark far out, and the centre too.", "In reality the 5f states of Np are much changed by spin–orbit coupling and by correlation, which are left out, so their figures are only a rough guide.", "The shares of the highest filled and the lowest empty state are means over any states that are degenerate with them. Those within 0.3 eV can differ, since a flatter band nearby can outweigh that state.", "The rest of the states lies in shells that aren't named, such as most elements' outer s, or in no orbital, as between the atoms. Most metals' empty p shells aren't projected on, so their neighbours' counts and shares take in part of that weight.", "The empty d shell of Ba is projected on for the shares, and not for the counts.", "The d shells of Ba, Sc and Np are wide enough to take in part of the neighbours' states, so their weight in the filled states can be too high.", "These states are calculated without spin–orbit coupling, which would split Ba 5p.", "The remaining notes are on the crystal's structure and ground state.", "A partly filled 5f shell has several states in r²SCAN, and a calculation can end in one that is up to 0.1 eV per atom above the lowest, with another gap and another ranking of the magnetic orders.", "The ground state's moments on neptunium are the spins alone, without the orbital moments that spin–orbit coupling brings. The real moments on neptunium, and their order, may be quite different, or they may vanish.", "r²SCAN puts the filled 5f levels of neptunium too high and the empty ones too low, so the real gap may be much wider than r²SCAN's.", "With spin–orbit coupling a gap in r²SCAN+rVV10 is usually too narrow, so it needn't be nearer the real one than the gap without.", "r²SCAN+rVV10 can choose the wrong magnetic order, or give one to a crystal that really has none."], "caution": "The crystal's structure or ground state is in some doubt; see the notes after the results.", "structure": {"cell": {"a": 7.073, "b": 7.186, "c": 12.305, "beta": 124.97}, "sites": [["Ba", "4e", 0.238, 0.0479, 0.7492], ["Sc", "2a", 0, 0, 0], ["Np", "2d", 0.5, 0, 0.5], ["S", "4e", 0.1739, 0.212, 0.4652], ["S", "4e", 0.2534, 0.7092, 0.4645], ["S", "4e", 0.3162, 0.0066, 0.2479]], "relaxed_in": "r²SCAN+rVV10", "starting_structure": "a calculated one from the Alexandria database"}, "values": {"filled_shells": {"Ba 5p": {"electrons_per_atom": 6.0, "centre_eV": -12.11, "lower_mark_eV": -12.7, "upper_mark_eV": -11.1}, "Sc 3d": {"electrons_per_atom": 1.7, "centre_eV": null, "lower_mark_eV": null, "upper_mark_eV": -1.3}, "Np 6d": {"electrons_per_atom": 2.7, "centre_eV": null, "lower_mark_eV": null, "upper_mark_eV": -1.8}, "Np 5f": {"electrons_per_atom": 3.9, "centre_eV": -1.09, "lower_mark_eV": -2.2, "upper_mark_eV": -0.1}, "S 3p": {"electrons_per_atom": 4.8, "centre_eV": -1.95, "lower_mark_eV": -3.3, "upper_mark_eV": -0.6}}, "shares_within_0.3_eV_of_the_valence_band_top_percent": {"Np 5f": 53, "S 3p": 41, "Ba 5d": 3, "Sc 3d": 1, "the rest": 2}, "shares_within_0.3_eV_of_the_conduction_band_bottom_percent": {"Np 5f": 62, "S 3p": 26, "Sc 3d": 6, "Ba 5d": 1, "Np 6d": 1, "the rest": 4}, "shares_of_the_highest_filled_state_percent": {"Np 5f": 57, "S 3p": 38, "Ba 5d": 3, "the rest": 1}, "shares_of_the_lowest_empty_state_percent": {"Np 5f": 67, "S 3p": 22, "Sc 3d": 5, "Ba 5d": 1, "Np 6d": 1, "the rest": 6}}, "ground_state": {"method": "r²SCAN+rVV10", "program": "our DFT code", "energy_above_hull_meV_per_atom": 41, "magnetic_order": "antiferromagnetic"}, "notes_on_the_results": {"notes": ["Part of Sc 3d lies far down, among the s bands, which pull its lower mark down to −9.2 eV, and can pull its centre too, which comes out at −2.83 eV, so neither is given as a value.", "Part of Np 6d lies far down, among the s bands, which pull its lower mark down to −12.0 eV, and can pull its centre too, which comes out at −4.52 eV, so neither is given as a value.", "The highest energy at which Ba 5p holds most of the states is −11.88 eV, with no empty range between that and the next filled states.", "The remaining notes are on the crystal's structure and ground state.", "The ground state's band edges weren't searched for again with spin–orbit coupling, so its gap with that may be too wide."]}, "run_times": {"this_property": ["Our DFT code, r²SCAN+rVV10 single point with density of states, 2 runs (40 atoms, 36 k-points, 192-point k-mesh for the density of states, spin-polarised): 12 to 26 min each on 16 vCPUs (Intel Xeon).", "Of these, the runs added for the analysis of the shells (methods run: r²SCAN+rVV10) used 7.0 vCPU-hours.", "Of these, the runs added for the analysis of the band edges (methods run: r²SCAN+rVV10) used 3.3 vCPU-hours.", "A calculation may also rest on runs that weren't added for it."]}}